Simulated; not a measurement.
{"formula": "Ba2AuZn4Ga3", "space_group": "P-4m2", "property": "Bader charges", "method": {"name": "r²SCAN, with Bader's analysis of the density", "program": "our DFT code", "known_error": "In our tests on over 100 crystals, our DFT code's and VASP's mean charges of an element differed by 0.01 e in the median, and by about 0.3 e at most, in perchlorates, where our DFT code's match a calculation with all the electrons."}, "notes": ["Sites are numbered by element in the order of the structure's list, and are given only where an element's atoms differ by 0.05 e or more.", "A Bader charge is not an oxidation state: in a salt it's usually smaller, and in an alloy it also counts how the atoms share the space.", "Our own script averages the atoms' charges, and gives any maximum of the density on a bond between two like atoms of a non-metal or metalloid to those atoms.", "Electrons between the atoms, as in an electride, count as an atom's unless the density has a maximum there.", "The values leave out spin–orbit coupling."], "structure": {"cell": {"a": 4.578, "c": 10.559}, "sites": [["Ba", "2g", 0, 0.5, 0.2503], ["Au", "1a", 0, 0, 0], ["Zn", "1c", 0.5, 0.5, 0.5], ["Zn", "1d", 0, 0, 0.5], ["Zn", "2g", 0, 0.5, 0.8756], ["Ga", "1b", 0.5, 0.5, 0], ["Ga", "2g", 0, 0.5, 0.6256]], "relaxed_in": "r²SCAN", "starting_structure": "a calculated one from the Alexandria database"}, "values": {"mean_charges_e": {"Ba": 1.24, "Au": -0.84, "Zn": -0.11, "Ga": -0.39}, "charges_of_unlike_sites_e": {"Zn1": -0.16, "Zn2": -0.18, "Zn3": -0.06, "Ga1": -0.21, "Ga2": -0.49}, "mean_basin_volumes_Å3": {"Ba": 26.1, "Au": 26.2, "Zn": 18.8, "Ga": 22.6}}, "ground_state": {"method": "r²SCAN", "program": "our DFT code", "energy_above_hull_meV_per_atom": 57, "magnetic_order": "none"}, "run_times": {"this_property": ["Our DFT code, r²SCAN single point with Bader charges (10 atoms, 384 k-points): 46 s on 4 vCPUs (AMD EPYC)."]}}